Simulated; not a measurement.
{"subject": "Diffusion of one Hf adatom on Cu(111)", "series": ["Adatoms on Cu(111), in which the adatom changes", "Hf adatoms on metals' close-packed faces, in which the substrate's metal changes"], "substrate": "The cell has Cu₆₄ and one adatom, in 10.07 × 10.07 Å at 60°, and is 21.7 Å high. It was cut from the fcc crystal (a = 3.561 Å in r²SCAN+rVV10), with close-packed rows along x, and its lowest 32 atoms are held. The clean slab was relaxed in each semilocal method, also from one random shake, which found nothing lower by over 0.02 eV. No other reconstruction was tried, whatever the real face does.", "method": {"r²SCAN+rVV10": "Plane-wave PAW in the DFT code, with a cutoff of 450 eV (the middle of a smooth one), 3 × 3 k-points centred on Γ, Gaussian smearing of 0.15 eV extrapolated to zero, and a dipole correction. Spin is collinear, with a free moment. Each site and saddle is converged to 0.03 eV/Å on DFT's own forces, and each saddle's DFT curvature along its path is negative or nearly zero, unless a doubt says otherwise. Forces had an SCF tolerance of 1e-6 eV an atom, which is looser than the default. Each energy had the default, and the program's search for lower electronic states.", "PBEsol": "Converged in the same way at its own lattice constant (+0.1%), with a cutoff of 420 eV. Its points began at r²SCAN+rVV10's, and it had no search of its own for other sites or paths.", "RPBE": "Converged in the same way at its own lattice constant (+3.2%), with a cutoff of 420 eV. Its points began at r²SCAN+rVV10's, and it had no search of its own for other sites or paths.", "search": "The learned potential PET-MAD-S v1.6.0 and then PET-OMat-S v1.0.0, corrected to this case's 14 r²SCAN+rVV10 points, proposed the structures. From 6 unlike places it found 2 sites and traced 2 paths between sites, and 3 exchanges with one surface atom, of which DFT followed the lowest if it came within about 0.6 eV of the hops. Every energy here is DFT's, but which sites a saddle joins, and the stability of each point in other directions, rest on that corrected potential. An exchange that DFT didn't follow can still end far below the adatom's lowest site.", "left_out": "The energies have no zero-point or thermal part, and no spin–orbit coupling. The cell is neutral, and the surface has no defects but those named."}, "known_errors": ["Against 87 measured barriers on flat faces, mostly of metals, r²SCAN+rVV10's median error is 26% (0.08 eV), more often too high than too low, which misses our mark of 20%. Between cases that share an adatom or a substrate and differ by over 0.1 eV, it has the right order in 169 of 186 pairs, with a mean error of 47% of the mean difference. The measurements have errors too, and those of different laboratories sometimes differ severalfold. On the 67 that all three have, the median errors are 25% in r²SCAN+rVV10, 26% in PBEsol and 19% in RPBE.", "Against 26 measured adsorption energies of metal atoms, nearly all on metals, r²SCAN+rVV10's median error is 26% (0.53 eV; always guessing the measured median gives 15%), and it binds too strongly in 21. That misses our mark of 10%.", "A harder search from other starts, begun on another potential, was made for 24 random cases of this sort. It changed none of 31 barriers by over 0.03 eV, and 2 more had a value in only one of the searches. Rearranged structures are only met by chance, and it met one over 0.1 eV below the usual search's lowest in 1 of those cases. In one its lowest site was 1.6 eV (20%) higher.", "In 15 random cases on flat metals, two more layers with a finer k-mesh and more vacuum changed barriers by a mean of 0.01 eV (2% of their mean size) and at most 0.03 eV, and adsorption energies by a mean of 0.04 eV (1% or less of their mean size) and at most 0.14 eV. In 1 case the larger cell gave no barrier. In one more the two cells' lowest sites were unlike structures, 2.8 eV apart.", "In 11 random cases on flat metals, a wider cell changed barriers by a mean of 0.01 eV (3% of their mean size) and at most 0.07 eV, and adsorption energies by a mean of 0.04 eV (1% of their mean size) and at most 0.11 eV. In one more the two cells' lowest sites were unlike structures, 1.1 eV apart."], "meanings": "An adsorption energy is from the clean slab and the free atom, and is negative where the atom binds. A barrier for hopping is the highest saddle on the lowest route that was found from the adatom's lowest site to a copy of it, less that site's energy. A structure counts as rearranged, and not as a site, if an atom of the slab has left its place, or if the adatom lies over 2 Å below where it would touch the slab from above (by covalent radii).", "energies_eV": {"barrier for hopping, in the easiest direction": {"r²SCAN+rVV10": 0.034, "PBEsol": 0.05, "RPBE": 0.042}, "adsorption energy": {"r²SCAN+rVV10": -4.302, "PBEsol": -4.75, "RPBE": -3.499}}, "agreement_between_methods": ["The barrier for hopping spans 0.016 eV among these 3 methods, or 38% of their mean size.", "The adsorption energy spans 1.251 eV among these 3 methods, or 30% of their mean size.", "They agree on the sign of each energy that more than one of them gives."], "rates_per_second": {"about": "At 25, 100, 250 and 400 °C, for crossing one copy of that saddle from the site that its barrier counts from, by transition-state theory with no tunnelling or recrossing. The prefactors haven't been checked against measurements, and an error of 0.1 eV in a barrier changes a rate 49-fold at 25 °C and 5.6-fold at 400 °C.", "hopping, in the easiest direction": {"prefactor": "6.2e12, 7.8e12, 1.1e13, 1.4e13 (assumed to be kT/h, so these rates may be tenfold off or more)", "note": "The barrier is under 3 kT from 25 °C in r²SCAN+rVV10, PBEsol and RPBE. The motion is then no longer by separate hops, and the rate is only a scale.", "r²SCAN+rVV10": "1.7e12, 2.7e12, 5.1e12, 7.8e12", "PBEsol": "8.9e11, 1.6e12, 3.6e12, 5.9e12", "RPBE": "1.2e12, 2.1e12, 4.3e12, 6.8e12", "fastest_over_slowest": "1.9, 1.6, 1.4, 1.3"}}, "routes_in_r²SCAN+rVV10": {"barrier for hopping, in the easiest direction": "Routes of this height span the whole plane. On the corrected potential one of them has 3 moves, of 0.4, 1.7 and 0.4 Å, and advances by (-1.3, 2.2) Å."}, "sites_and_saddles_in_r²SCAN+rVV10": {"lowest site": {"place": "0.3 Å from a bridge", "nearest_neighbours_A": "2 Cu at 2.41, 1 Cu at 2.56", "height_over_the_clean_slab's_outermost_atom_A": 1.84, "most_displaced_atom_of_the_slab": "Cu, by 0.17 Å", "adatom's_Bader_charge_e": 1.09, "adatom's_Hirshfeld_moment_muB": 0.49, "cell's_moment_muB": 0.88, "change_in_the_work_function_eV": -1.25, "atoms_around_the_adatom_A": "Hf 0.00 0.00 0.00; Cu -1.38 0.36 -1.94; Cu 1.39 0.36 -1.94; Cu 0.00 -1.85 -1.77; Cu 0.00 2.43 -1.72; Cu -2.51 -1.84 -1.80; Cu 2.51 -1.84 -1.80; Cu 0.00 -0.39 -3.88; Cu -2.52 2.53 -1.81; Cu 2.53 2.53 -1.81"}, "saddle of the hop": {"energy_over_the_lowest_site_eV": 0.034, "place": "an fcc hollow (above no atom of the second layer)", "nearest_neighbours_A": "1 Cu at 2.44, 1 Cu at 2.45, 1 Cu at 2.48", "height_over_the_clean_slab's_outermost_atom_A": 1.87, "most_displaced_atom_of_the_slab": "Cu, by 0.11 Å", "adatom's_Bader_charge_e": 1.07, "adatom's_Hirshfeld_moment_muB": 0.63, "cell's_moment_muB": 1.18, "change_in_the_work_function_eV": -1.25, "adatom's_rough_share_of_the_motion_along_the_path": 0.76, "atoms_around_the_adatom_A": "Hf 0.00 0.00 0.00; Cu -1.25 -0.82 -1.93; Cu 0.09 1.50 -1.93; Cu 1.39 -0.79 -1.89; Cu -2.40 1.39 -1.78; Cu 0.08 -2.92 -1.80; Cu 2.58 1.40 -1.80; Cu -1.18 0.69 -3.92; Cu 0.08 -1.49 -3.92; Cu 1.34 0.69 -3.92"}, "other site 1": {"energy_over_the_lowest_site_eV": 0.005, "place": "an hcp hollow (above an atom of the second layer)", "nearest_neighbours_A": "3 Cu at 2.44", "height_over_the_clean_slab's_outermost_atom_A": 1.83, "most_displaced_atom_of_the_slab": "Cu, by 0.11 Å", "adatom's_Bader_charge_e": 1.1, "adatom's_Hirshfeld_moment_muB": 0.2, "cell's_moment_muB": 0.39, "change_in_the_work_function_eV": -1.26, "atoms_around_the_adatom_A": "Hf 0.00 0.00 0.00; Cu 1.34 0.77 -1.88; Cu -1.35 0.77 -1.88; Cu -0.01 -1.56 -1.88; Cu -0.01 2.86 -1.77; Cu 2.47 -1.44 -1.77; Cu -2.49 -1.44 -1.77; Cu -0.01 -0.01 -3.88"}}, "clean_surface": {"work_function_eV": {"r²SCAN+rVV10": 4.93, "PBEsol": 4.93, "RPBE": 4.6}, "top_layer's_d_band_centre_from_the_Fermi_level_eV": {"r²SCAN+rVV10": {"Cu": -2.63}}}, "free_atom": {"moment_muB": {"r²SCAN+rVV10": 2.0, "PBEsol": 2.0, "RPBE": 2.0}}, "run_times": ["r²SCAN+rVV10 relaxation of a bulk metal in the DFT code (1 atoms): 8 s on 8 vCPUs (AMD EPYC).", "r²SCAN+rVV10 relaxation of a clean slab (64 atoms): 268 s on 16 vCPUs (AMD EPYC).", "search for sites and paths on the learned potential PET-MAD-S v1.6.0 (65 atoms): 161 s on 8 vCPUs (Intel Xeon).", "r²SCAN+rVV10 single points that steer the search in the DFT code, 3 runs (65 atoms): 163 to 534 s each on 16 vCPUs (Intel Xeon).", "search for sites and paths on the learned potential PET-OMat-S v1.0.0, corrected to the DFT points so far, 3 runs (65 atoms): 93 to 188 s each on 8 vCPUs (AMD EPYC).", "r²SCAN+rVV10 points that settle a minimum, and its search for lower states, in the DFT code, 2 runs (65 atoms): 482 to 1,413 s each on 16 vCPUs (Intel Xeon).", "r²SCAN+rVV10 points that settle a saddle, and its search for lower states, in the DFT code, 2 runs (65 atoms): 896 to 1,607 s each on 16 vCPUs (AMD EPYC, Intel Xeon).", "r²SCAN+rVV10 single point of a clean slab, with the search for lower states, in the DFT code (64 atoms): 239 s on 16 vCPUs (AMD EPYC).", "r²SCAN+rVV10 states of a free atom in the DFT code (1 atoms): 61 s on 8 vCPUs (AMD EPYC).", "r²SCAN+rVV10 single points for the adatom's vibrations in the DFT code, 2 runs (65 atoms): 656 to 752 s each on 16 vCPUs (AMD EPYC).", "PBEsol relaxation of a bulk metal in the DFT code (1 atoms): 7 s on 8 vCPUs (AMD EPYC).", "PBEsol relaxation of a clean slab, 2 runs (64 atoms): 11 to 136 s each on 16 vCPUs (AMD EPYC).", "PBEsol single point of a clean slab, with the search for lower states, in the DFT code (64 atoms): 141 s on 16 vCPUs (AMD EPYC).", "PBEsol states of a free atom in the DFT code (1 atoms): 22 s on 8 vCPUs (AMD EPYC).", "PBEsol points that settle a saddle, and its search for lower states, in the DFT code, 2 runs (65 atoms): 424 to 577 s each on 16 vCPUs (AMD EPYC, Intel Xeon).", "PBEsol points that settle a minimum, and its search for lower states, in the DFT code, 2 runs (65 atoms): 300 to 323 s each on 16 vCPUs (AMD EPYC, Intel Xeon).", "RPBE relaxation of a bulk metal in the DFT code (1 atoms): 6 s on 8 vCPUs (AMD EPYC).", "RPBE relaxation of a clean slab, 2 runs (64 atoms): 14 to 157 s each on 16 vCPUs (AMD EPYC).", "RPBE single point of a clean slab, with the search for lower states, in the DFT code (64 atoms): 157 s on 16 vCPUs (AMD EPYC).", "RPBE states of a free atom in the DFT code (1 atoms): 27 s on 8 vCPUs (AMD EPYC).", "RPBE points that settle a saddle, and its search for lower states, in the DFT code, 2 runs (65 atoms): 380 to 1,249 s each on 16 vCPUs (Intel Xeon).", "RPBE points that settle a minimum, and its search for lower states, in the DFT code, 2 runs (65 atoms): 286 to 585 s each on 16 vCPUs (Intel Xeon)."]}